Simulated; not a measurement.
{"formula": "LaSiP3", "space_group": "P2_1/c", "property": "point defect", "of": {"defect": "interstitial H"}, "method": {"name": "HSE06 supercell at one k-point, with the atoms held where r²SCAN left them after a search in PBEsol, and corrected for its size", "program": "VASP 6.6.1, with our DFT code for the band gap and the permittivities, and pydefect 0.10.1 for the correction"}, "notes": ["Charges from +1 to −1 were calculated, in a supercell of 80 atoms whose images lie 11.4 Å apart. There, at one mean-value k-point, away from Γ, VASP relaxed 13 defect structures with PBEsol, and then, with r²SCAN, the best at each charge that the defect held. A relaxation stops, often at its first step in the second functional, once it is predicted to gain under 4 meV more in the first or 8 meV in the second, and that gain is counted. One that runs out of steps may have up to 50 meV left. The size correction (after Kumagai and Oba) uses a static permittivity of 17.0 to 19.3 by axis.", "Only its likeliest places were calculated, so a lower one may have been missed. Only the nearest neighbours are listed, so longer bonds may be left out."], "caution": "Some of these results are doubtful; see the notes after them.", "structure": {"cell": {"a": 4.359, "b": 12.88, "c": 7.904, "beta": 93.62}, "sites": [["La", "4e", 0.1724, 0.1876, 0.0402], ["Si", "4e", 0.4724, 0.5542, 0.82], ["P", "4e", 0.1601, 0.058, 0.4555], ["P", "4e", 0.3213, 0.7099, 0.7429], ["P", "4e", 0.3321, 0.526, 0.3986]], "relaxed_in": "r²SCAN", "starting_structure": "a calculated one from the Open Quantum Materials Database"}, "values": {"host_band_gap_eV": 1.27, "stable_charges": [1, -1], "transition_levels": [{"charges": "+1/-1", "above_valence_band_eV": 0.99, "below_conduction_band_eV": 0.28}]}, "ground_state": {"method": "r²SCAN", "program": "our DFT code", "energy_above_hull_meV_per_atom": 5, "magnetic_order": "none"}, "notes_on_the_results": {"notes": ["VASP then ran HSE06 on three of the defect's structures and on the perfect cell, with the atoms held. Those are the states that were stable in r²SCAN or might become so, and the hybrid hasn't tested any other charge. The valence-band top is the perfect cell's highest level, moved by r²SCAN's step from its k-point to the true top, and the gap of 1.3 eV is HSE06's by our DFT code.", "As the Fermi level rises through the gap, the defect's charge goes from +1 to −1. (+1/−1) lies 0.99 eV above the valence-band top and 0.28 eV below the conduction-band bottom. It takes more than one electron at once (negative U), and there the charge 0 lies 0.26 eV higher by a hydrogen-like estimate.", "Counting from the valence-band top, the study from r²SCAN's energies, in the same gap, has (+1/−1) at 0.98 eV.", "At a charge of +1, it has 1 P at 1.44 Å. At a charge of −1, it has 1 P at 1.64 Å.", "Much of the conduction-band bottom lies on La, whose 4f levels r²SCAN misplaces, so the defect's levels are less sure than usual.", "The remaining notes are on the crystal's structure and ground state.", "The crystal lies 5 meV per atom above another structure of this formula, one from the Materials Project in space group Pna2_1.", "At its size, the gap in r²SCAN is typically 20 to 40% too narrow, by our tests, and can be under half the real one."], "on_the_method": {"known_error": "This sort of defect wasn't checked systematically, but donors' levels deeper than 0.1 eV were 0.3 eV from measured ones on average, and anion vacancies' 0.5 eV."}}, "run_times": {"this_property": ["Our DFT code, r²SCAN single point (20 atoms, 24 k-points): 12 s on 4 vCPUs (AMD EPYC).", "Our DFT code, HSE06 single point with band energies (20 atoms, 54 k-points, bands at 5 k-points): 4.9 min on 32 vCPUs (AMD EPYC).", "Our DFT code, r²SCAN single point with band energies (20 atoms, 48 k-points, bands at 4 k-points): 16 s on 4 vCPUs (AMD EPYC).", "Our DFT code, r²SCAN DFPT Γ-point phonons, permittivity and Born charges with their ground state (20 atoms, 56 k-points, further k-points of its own for the field's response): 2.0 min on 16 vCPUs (AMD EPYC).", "pydefect, finite-size charge corrections, 18 runs: 2 to 4 s each on 4 vCPUs, summing to 49 s.", "Its runs, timed or not, include those on the perfect crystal, and the semilocal search for the defect's structures."]}}